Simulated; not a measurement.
{"material": "amorphous B₀.₈Mg₀.₂O₁.₄ on GaN", "family": "amorphous insulators on GaN and silicon carbide", "design": {"channel": "GaN", "host": "B", "guest": "Mg", "share": 0.2, "nitrogen": 0}, "what": "one cell of amorphous B₀.₈Mg₀.₂O₁.₄", "formula": "Mg11B44O77", "method": "Quenched from the melt with the learned potential PET-MAD, which also gave the vibrations, and relaxed with its cell in r²SCAN (our DFT code). The gap with vibrations is from one snapshot, so its difference from the gap at rest is noisy. A gap is at Γ. It passes over one filled level for every 20 anions, and up to as many empty ones that are spread over fewer than ten atoms. The optical permittivity is from r²SCAN in VASP.", "check_against_measurements": {"summary": "Barriers for holes were compared with 18 photoemission values from three groups, mostly of simple oxides on GaN. A change of insulator within one group's values was 0.63 eV off, against 1.03 eV for predicting no change, but among the metal oxides alone it was hardly better than predicting no change. Barriers for electrons failed the same check (1.6 eV off, no better than no change), and oxynitrides, the interface's own dipole and the other properties are unchecked.", "properties": {"barrier for holes": {"bar": "missed, with an error in a change of 0.63 eV, where 0.5 was allowed and predicting no change gives 1.03", "least_change_taken_as_resolved": "0.65 eV"}}, "failed": {"barrier for electrons": "an error in a change of 1.63 eV, against a bar of 0.50 and 1.60 for predicting no change"}}, "known_limit": "Against 12 measured cases on GaN and SiC, ten of this method's conduction edges were within about 0.8 eV, as often high as low. MgO's was about 3 eV too low, and that of an oxide of Al and Ti 1.5 eV too high. So a change in the barrier for electrons between insulators was no better than predicting none.", "caveats": ["By our own rule, a cell is partly crystallised if its cations' strongest Bragg peak is over half a perfect crystal's. Glassy ones have 0.15 to 0.4 of it, and some lie between.", "The hybrid's gaps of these glasses can miss those of real films by about 2 eV either way. Silica's is 9.9 eV against a measured 8.9 (Afanas'ev and Stesmans, 2000), and MgO's barriers on GaN are 2.3 eV for holes and 0.1 for electrons, against a measured 1.2 and 2.8 (Supardan and colleagues, 2019)."], "quench_ps": 14.4, "partly_crystallised": false, "density_g_cm3": 1.867, "optical_permittivity_zz": 2.113, "gap_ev": {"r2scan": 5.158, "hse06": 6.263, "dielectric_dependent_pbe0": 9.148, "dielectric_dependent_pbe0_with_vibrations": 8.639}, "cations": {"B": {"anions_around": 3.045, "median_bond_angstrom": 1.374}, "Mg": {"anions_around": 4.818, "median_bond_angstrom": 2.024}}, "largest_force_left_ev_angstrom": 0.498, "structure_from_learned_potential": {"lattice_angstrom": [[12.202, 0.0, 0.0], [0.0, 12.202, 0.0], [0.0, 0.0, 12.202]], "sites_fractional": [["Mg", 0.3099, 0.2825, 0.0679], ["O", 0.8563, 0.1163, 0.5919], ["B", 0.544, 0.5872, 0.4607], ["B", 0.1638, 0.0891, 0.7848], ["O", 0.3422, 0.0693, 0.2157], ["O", 0.9742, 0.9855, 0.0118], ["B", 0.8362, 0.4308, 0.7155], ["O", 0.3532, 0.0621, 0.5211], ["O", 0.3342, 0.7503, 0.0317], ["O", 0.1218, 0.8559, 0.5426], ["B", 0.6576, 0.6105, 0.9643], ["Mg", 0.4992, 0.0252, 0.0183], ["B", 0.0702, 0.8241, 0.4497], ["O", 0.0003, 0.1527, 0.184], ["O", 0.0467, 0.8543, 0.7941], ["O", 0.8648, 0.349, 0.7818], ["B", 0.3653, 0.9964, 0.4355], ["B", 0.5004, 0.2538, 0.9754], ["O", 0.5454, 0.3237, 0.6131], ["O", 0.5168, 0.5011, 0.5367], ["Mg", 0.8052, 0.7209, 0.1475], ["B", 0.0419, 0.1923, 0.483], ["B", 0.422, 0.8342, 0.6622], ["O", 0.4586, 0.9578, 0.3876], ["Mg", 0.8834, 0.1379, 0.2936], ["B", 0.6774, 0.1547, 0.3083], ["B", 0.5713, 0.1429, 0.8267], ["O", 0.4756, 0.8624, 0.9526], ["O", 0.6667, 0.6442, 0.8524], ["O", 0.7506, 0.7997, 0.2773], ["B", 0.8667, 0.9753, 0.0581], ["B", 0.5028, 0.4567, 0.9613], ["O", 0.8708, 0.8586, 0.0726], ["O", 0.7188, 0.2357, 0.6251], ["B", 0.5831, 0.7033, 0.6245], ["O", 0.3597, 0.2158, 0.758], ["O", 0.5682, 0.1546, 0.7113], ["O", 0.644, 0.9152, 0.3773], ["O", 0.0959, 0.5569, 0.1639], ["B", 0.2872, 0.2377, 0.8326], ["O", 0.2838, 0.5462, 0.388], ["O", 0.6685, 0.396, 0.4814], ["O", 0.1463, 0.6249, 0.4975], ["O", 0.9613, 0.5717, 0.5315], ["O", 0.0383, 0.0848, 0.5359], ["Mg", 0.5399, 0.8931, 0.8157], ["B", 0.1729, 0.4919, 0.1403], ["B", 0.3104, 0.9704, 0.1733], ["O", 0.2472, 0.4265, 0.1162], ["O", 0.0624, 0.047, 0.8171], ["B", 0.1974, 0.3294, 0.4704], ["B", 0.0277, 0.632, 0.4513], ["B", 0.2836, 0.1572, 0.2501], ["O", 0.9373, 0.2322, 0.9186], ["B", 0.3484, 0.3321, 0.3254], ["B", 0.2581, 0.7258, 0.9541], ["B", 0.6957, 0.0626, 0.1306], ["O", 0.5694, 0.0424, 0.8689], ["O", 0.8613, 0.4193, 0.6026], ["Mg", 0.3811, 0.0837, 0.6761], ["O", 0.8299, 0.473, 0.4219], ["Mg", 0.0469, 0.1467, 0.9825], ["O", 0.9571, 0.9706, 0.6714], ["O", 0.4355, 0.1757, 0.0187], ["O", 0.7065, 0.6625, 0.0434], ["B", 0.8891, 0.4949, 0.5198], ["B", 0.9509, 0.0557, 0.601], ["O", 0.341, 0.7842, 0.6149], ["O", 0.7061, 0.1537, 0.1983], ["O", 0.9252, 0.6416, 0.1992], ["B", 0.796, 0.1649, 0.6732], ["B", 0.7485, 0.9066, 0.3119], ["O", 0.9572, 0.2282, 0.4259], ["B", 0.388, 0.5219, 0.3588], ["B", 0.7184, 0.486, 0.4323], ["O", 0.9947, 0.7429, 0.4466], ["O", 0.1614, 0.6503, 0.7484], ["O", 0.5718, 0.2379, 0.8881], ["O", 0.4897, 0.3583, 0.0183], ["O", 0.0401, 0.575, 0.3474], ["O", 0.4197, 0.4856, 0.8902], ["O", 0.1659, 0.1909, 0.0878], ["Mg", 0.1927, 0.7282, 0.6176], ["O", 0.298, 0.3278, 0.9053], ["B", 0.5635, 0.9953, 0.3703], ["O", 0.748, 0.2087, 0.3709], ["B", 0.1083, 0.1685, 0.1831], ["B", 0.3938, 0.8445, 0.0206], ["O", 0.343, 0.2554, 0.2422], ["Mg", 0.8122, 0.2894, 0.4858], ["Mg", 0.6414, 0.746, 0.3784], ["O", 0.7931, 0.051, 0.0669], ["O", 0.2463, 0.4817, 0.8025], ["B", 0.7051, 0.6011, 0.7589], ["O", 0.6696, 0.6405, 0.658], ["O", 0.1591, 0.4316, 0.4897], ["B", 0.5743, 0.4075, 0.5442], ["B", 0.0226, 0.9565, 0.7603], ["O", 0.4691, 0.5979, 0.3723], ["B", 0.8764, 0.2484, 0.8339], ["B", 0.2089, 0.5882, 0.8208], ["B", 0.1959, 0.5333, 0.4558], ["O", 0.66, 0.5763, 0.4089], ["O", 0.1935, 0.1732, 0.855], ["O", 0.1753, 0.1548, 0.2784], ["O", 0.5558, 0.697, 0.5137], ["B", 0.1951, 0.9124, 0.3205], ["O", 0.6113, 0.9983, 0.122], ["O", 0.4334, 0.9361, 0.706], ["B", 0.323, 0.4335, 0.8663], ["O", 0.59, 0.5195, 0.9817], ["O", 0.1403, 0.2394, 0.5055], ["O", 0.0381, 0.7946, 0.9773], ["O", 0.8187, 0.1604, 0.78], ["O", 0.23, 0.622, 0.931], ["B", 0.1022, 0.8184, 0.8847], ["O", 0.2273, 0.9089, 0.2128], ["O", 0.4126, 0.4221, 0.3112], ["O", 0.2117, 0.813, 0.8948], ["B", 0.6083, 0.2402, 0.6514], ["O", 0.2622, 0.9557, 0.4001], ["O", 0.2959, 0.3101, 0.4208], ["B", 0.9719, 0.8695, 0.0191], ["O", 0.0965, 0.8721, 0.3479], ["Mg", 0.1921, 0.0003, 0.5504], ["O", 0.7815, 0.5186, 0.7561], ["O", 0.5845, 0.1017, 0.3477], ["B", 0.0107, 0.5966, 0.2421], ["O", 0.2182, 0.0488, 0.7002], ["O", 0.5291, 0.7761, 0.6898], ["O", 0.8173, 0.9881, 0.3011], ["O", 0.3703, 0.9384, 0.0847]]}, "structure_after_r2scan": {"lattice_angstrom": [[11.813, -0.247, -0.174], [-0.247, 11.125, -0.098], [-0.174, -0.098, 13.376]], "sites_fractional": [["Mg", 0.3252, 0.2706, 0.0585], ["O", 0.8525, 0.1879, 0.5901], ["B", 0.5515, 0.5609, 0.4889], ["B", 0.1593, 0.0743, 0.7724], ["O", 0.36, 0.0276, 0.1967], ["O", 0.9521, 0.0382, 0.0046], ["B", 0.8616, 0.5357, 0.7613], ["O", 0.3801, 0.046, 0.5478], ["O", 0.2279, 0.8098, 0.9597], ["O", 0.0856, 0.8522, 0.5267], ["B", 0.6521, 0.6544, 0.9693], ["Mg", 0.5229, 0.9915, 0.0131], ["B", 0.0462, 0.8447, 0.431], ["O", 0.014, 0.0905, 0.1779], ["O", 0.9272, 0.8621, 0.7855], ["O", 0.9252, 0.4656, 0.8195], ["B", 0.3785, 0.9974, 0.4573], ["B", 0.5162, 0.2341, 0.9714], ["O", 0.546, 0.2653, 0.6086], ["O", 0.5086, 0.4489, 0.5271], ["Mg", 0.8139, 0.7488, 0.1495], ["B", 0.0602, 0.1855, 0.4755], ["B", 0.3738, 0.822, 0.6763], ["O", 0.4663, 0.9561, 0.4043], ["Mg", 0.9021, 0.1272, 0.2956], ["B", 0.6818, 0.1473, 0.3193], ["B", 0.5841, 0.1061, 0.8371], ["O", 0.4319, 0.8428, 0.9647], ["O", 0.6214, 0.6952, 0.8657], ["O", 0.7479, 0.7814, 0.2831], ["B", 0.9204, 0.0418, 0.1137], ["B", 0.5172, 0.4638, 0.9648], ["O", 0.9071, 0.9033, 0.1128], ["O", 0.7214, 0.2755, 0.7015], ["B", 0.5312, 0.6726, 0.646], ["O", 0.3751, 0.2162, 0.7757], ["O", 0.5786, 0.1228, 0.7316], ["O", 0.6498, 0.8899, 0.3964], ["O", 0.0801, 0.5086, 0.1944], ["B", 0.2972, 0.2257, 0.8409], ["O", 0.3266, 0.5657, 0.3849], ["O", 0.6812, 0.3577, 0.5031], ["O", 0.1516, 0.6325, 0.4245], ["O", 0.9972, 0.6072, 0.524], ["O", 0.0338, 0.1076, 0.554], ["Mg", 0.5024, 0.8342, 0.8347], ["B", 0.1573, 0.4602, 0.1476], ["B", 0.3032, 0.9142, 0.1888], ["O", 0.2389, 0.4119, 0.1083], ["O", 0.0504, 0.0332, 0.7979], ["B", 0.2236, 0.3117, 0.4225], ["B", 0.0208, 0.63, 0.4148], ["B", 0.3092, 0.1289, 0.2216], ["O", 0.002, 0.2989, 0.9036], ["B", 0.371, 0.3234, 0.2906], ["B", 0.1949, 0.7453, 0.8753], ["B", 0.7094, 0.0594, 0.148], ["O", 0.5766, 0.9961, 0.8724], ["O", 0.8847, 0.5593, 0.6634], ["Mg", 0.3914, 0.0799, 0.6891], ["O", 0.8503, 0.4581, 0.5083], ["Mg", 0.0656, 0.1548, 0.9425], ["O", 0.9084, 0.0125, 0.667], ["O", 0.4456, 0.151, 0.0126], ["O", 0.7152, 0.7183, 0.0318], ["B", 0.916, 0.5446, 0.568], ["B", 0.9357, 0.101, 0.6029], ["O", 0.2917, 0.8102, 0.606], ["O", 0.6475, 0.1046, 0.2265], ["O", 0.9143, 0.6235, 0.1819], ["B", 0.8292, 0.2476, 0.6823], ["B", 0.7538, 0.8907, 0.3326], ["O", 0.9793, 0.2158, 0.4101], ["B", 0.4214, 0.5246, 0.3473], ["B", 0.736, 0.47, 0.4967], ["O", 0.987, 0.7481, 0.3911], ["O", 0.1819, 0.5865, 0.6751], ["O", 0.5892, 0.2114, 0.8953], ["O", 0.5085, 0.3515, 0.0083], ["O", 0.979, 0.5441, 0.342], ["O", 0.4301, 0.4968, 0.9017], ["O", 0.1654, 0.1608, 0.0679], ["Mg", 0.1544, 0.7012, 0.5764], ["O", 0.3021, 0.3208, 0.9136], ["B", 0.5791, 0.9857, 0.401], ["O", 0.7687, 0.2274, 0.3356], ["B", 0.124, 0.1278, 0.1567], ["B", 0.332, 0.8295, 0.0082], ["O", 0.3702, 0.2388, 0.2133], ["Mg", 0.8347, 0.276, 0.4609], ["Mg", 0.6481, 0.7087, 0.3793], ["O", 0.8244, 0.0996, 0.1473], ["O", 0.2698, 0.4615, 0.7914], ["B", 0.6738, 0.6395, 0.7875], ["O", 0.6271, 0.63, 0.6923], ["O", 0.1761, 0.421, 0.4192], ["B", 0.5741, 0.3558, 0.5455], ["B", 0.9634, 0.9676, 0.7473], ["O", 0.5237, 0.5782, 0.3795], ["B", 0.9507, 0.3465, 0.8277], ["B", 0.2344, 0.5735, 0.7606], ["B", 0.2156, 0.5375, 0.407], ["O", 0.682, 0.572, 0.4828], ["O", 0.2023, 0.1469, 0.8524], ["O", 0.196, 0.1301, 0.2423], ["O", 0.5173, 0.6623, 0.5446], ["B", 0.192, 0.9345, 0.3421], ["O", 0.6616, 0.9833, 0.0831], ["O", 0.3996, 0.916, 0.739], ["B", 0.3357, 0.4303, 0.8688], ["O", 0.6051, 0.5398, 0.9894], ["O", 0.1722, 0.2206, 0.4735], ["O", 0.9669, 0.8222, 0.9565], ["O", 0.9198, 0.274, 0.7405], ["O", 0.2618, 0.6642, 0.8346], ["B", 0.9962, 0.8156, 0.8594], ["O", 0.226, 0.8791, 0.256], ["O", 0.4235, 0.4319, 0.2779], ["O", 0.0905, 0.7627, 0.8302], ["B", 0.6162, 0.2211, 0.6809], ["O", 0.2668, 0.9757, 0.4169], ["O", 0.3238, 0.2881, 0.3778], ["B", 0.9396, 0.9134, 0.0166], ["O", 0.0803, 0.9348, 0.3629], ["Mg", 0.2113, 0.9643, 0.5659], ["O", 0.7751, 0.5908, 0.8077], ["O", 0.6183, 0.1028, 0.3989], ["B", 0.9795, 0.5669, 0.2413], ["O", 0.2132, 0.0497, 0.6917], ["O", 0.4552, 0.7299, 0.7017], ["O", 0.8257, 0.9819, 0.336], ["O", 0.3292, 0.8451, 0.1109]]}, "run_times": ["r²SCAN and HSE06 on the channel's crystal in our DFT code (4 atoms): 11 s on 16 vCPUs (Intel Xeon).", "melt, quench and vibrations of the glass with PET-MAD, 6 runs (132 atoms): 3,527 to 3,620 s each on 4 vCPUs (AMD EPYC).", "r²SCAN relaxation of the glass in our DFT code, 6 runs (132 atoms): 134 to 739 s each on 16 vCPUs (AMD EPYC, Intel Xeon).", "levels of the glass in our DFT code, once with HSE06 and twice with dielectric-dependent PBE0, 6 runs (132 atoms): 233 to 580 s each on 16 vCPUs (AMD EPYC, Intel Xeon).", "melt and quench of the insulator on the channel with PET-MAD, 10 runs (321 atoms): 1,649 to 3,174 s each on 16 vCPUs (AMD EPYC, Intel Xeon).", "r²SCAN relaxation of the stack in our DFT code, 10 runs (411 atoms): 580 to 1,774 s each on 16 vCPUs (Intel Xeon)."]}